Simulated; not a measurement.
{"formula": "HgZnO2", "space_group": "R-3m", "property": "orbital make-up of the electronic states", "method": {"name": "r²SCAN, with Löwdin's projections of the states", "program": "our DFT code", "known_error": "In our tests on 61 crystals, our DFT code and VASP agreed within 0.05 eV on a centre and 1 point on a share nine times in ten, but another choice of orbitals often changes a share by 10 to 60% of itself, and typically moves a centre by 0.1 eV, or by 0.3 for an early metal's d and 0.7 for a metal's p."}, "notes": ["Our DFT code projects the states on free atoms' orbitals, made orthogonal by Löwdin's method, and our own script averages over energy, so counts and shares are approximate.", "A shell's centre is the mean energy of the middle 80% of its filled states, over all its element's atoms, and its marks are the means around their 10% and 90% points. Its count includes its share of the bonds, so a formally empty shell has one too.", "What a shell has below the lowest energy that is counted, as in the 2s bands of N, O and F, is left out, so its count can be short.", "In our tests against measurement (in arXiv:1505.05245 and arXiv:2007.11150), r²SCAN put the d states of Zn and Cd 1.6 to 3.2 eV too high.", "Energies are from the valence-band top, and states are counted down to −12 eV, or −17 for Hg 5d and Zn 3d. A shell may have gaps between its marks, so its centre is a mean and needn't be a level. Weight in a distant band can pull a mark far out, and the centre too.", "The shares of the highest filled and the lowest empty state are means over any states that are degenerate with them. Those within 0.3 eV can differ, since a flatter band nearby can outweigh that state.", "These states are calculated without spin–orbit coupling, which would split Hg 5d.", "The remaining notes are on the crystal's structure and ground state.", "The gap of an oxide of Zn, Cd, In or tetravalent Sn in r²SCAN is often half the real one."], "caution": "Some of these results are doubtful; see the notes after them.", "values": {"filled_shells": {"Hg 5d": {"electrons_per_atom": 9.6, "centre_eV": -7.23, "lower_mark_eV": -8.0, "upper_mark_eV": -5.2}, "Zn 3d": {"electrons_per_atom": 9.9, "centre_eV": -4.41, "lower_mark_eV": -5.2, "upper_mark_eV": -2.5}, "O 2p": {"electrons_per_atom": 5.2, "centre_eV": -2.87, "lower_mark_eV": -6.6, "upper_mark_eV": -0.6}}, "shares_within_0.3_eV_of_the_valence_band_top_percent": {"O 2p": 79, "Zn 3d": 16, "Hg 5d": 4, "the rest": 1}, "shares_within_0.3_eV_of_the_conduction_band_bottom_percent": {"O 2p": 25, "Hg 5d": 16, "Zn 3d": 1, "the rest": 58}, "shares_of_the_highest_filled_state_percent": {"O 2p": 80, "Zn 3d": 15, "Hg 5d": 4, "the rest": 1}, "shares_of_the_lowest_empty_state_percent": {"O 2p": 19, "Hg 5d": 17, "Zn 3d": 1, "the rest": 63}}, "structure": {"cell": {"a": 3.207, "c": 18.123}, "sites": [["Hg", "3a", 0, 0, 0], ["Zn", "3b", 0, 0, 0.5], ["O", "6c", 0, 0, 0.1095]], "relaxed_in": "r²SCAN", "starting_structure": "a calculated one from the Alexandria database"}, "ground_state": {"method": "r²SCAN", "program": "our DFT code", "energy_above_hull_meV_per_atom": 58, "magnetic_order": "none"}, "notes_on_the_results": {"notes": ["The rest of the states lies in shells that aren't named, such as most elements' outer s, or in no orbital, as between the atoms. At the conduction-band bottom it is so large that the named shells are a poor description. Most metals' empty p shells aren't projected on, so their neighbours' counts and shares take in part of that weight."]}, "run_times": {"this_property": ["Our DFT code, r²SCAN single point with density of states (4 atoms, 9×9×9 k-mesh, 20×20×20 k-mesh for the density of states): 18 s on 4 vCPUs (AMD EPYC)."]}}